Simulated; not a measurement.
{"formula": "K2ReBr6", "space_group": "Fm-3m", "property": "orbital make-up of the electronic states", "method": {"name": "r²SCAN+rVV10, with Löwdin's projections of the states", "program": "our DFT code", "known_error": "In our tests on 61 crystals, our DFT code and VASP agreed within 0.05 eV on a centre and 1 point on a share nine times in ten, but another choice of orbitals often changes a share by 10 to 60% of itself, and typically moves a centre by 0.1 eV, or by 0.3 for an early metal's d and 0.7 for a metal's p."}, "notes": ["Our DFT code projects the states on free atoms' orbitals, made orthogonal by Löwdin's method, and our own script averages over energy, so counts and shares are approximate.", "A shell's centre is the mean energy of the middle 80% of its filled states, over all its element's atoms, and its marks are the means around their 10% and 90% points. Its count includes its share of the bonds, so a formally empty shell has one too.", "Energies are from the valence-band top, and states are counted down to −12 eV, or −17 for K 3p and Br 4p. A shell may have gaps between its marks, so its centre is a mean and needn't be a level. Weight in a distant band can pull a mark far out, and the centre too.", "The shares of the highest filled and the lowest empty state are means over any states that are degenerate with them. Those within 0.3 eV can differ, since a flatter band nearby can outweigh that state.", "The rest of the states lies in shells that aren't named, such as most elements' outer s, or in no orbital, as between the atoms. Most metals' empty p shells aren't projected on, so their neighbours' counts and shares take in part of that weight.", "These states are calculated without spin–orbit coupling, which would split Br 4p and Re 5d.", "The remaining notes are on the crystal's structure and ground state.", "Without a U, the gap in r²SCAN+rVV10 of a compound with moments on an open d shell can be several times too narrow.", "The magnetic orders were compared without spin–orbit coupling, which is strong on Re, and can change which is lowest.", "r²SCAN+rVV10 can choose the wrong magnetic order, or give one to a crystal that really has none."], "values": {"filled_shells": {"K 3p": {"electrons_per_atom": 6.0, "centre_eV": -13.07, "lower_mark_eV": -13.1, "upper_mark_eV": -13.0}, "Re 5d": {"electrons_per_atom": 5.2, "centre_eV": -2.91, "lower_mark_eV": -4.3, "upper_mark_eV": -0.3}, "Br 4p": {"electrons_per_atom": 5.4, "centre_eV": -2.38, "lower_mark_eV": -4.3, "upper_mark_eV": -0.9}}, "shares_within_0.3_eV_of_the_valence_band_top_percent": {"Br 4p": 50, "Re 5d": 48, "the rest": 1}, "shares_within_0.3_eV_of_the_conduction_band_bottom_percent": {"Re 5d": 77, "Br 4p": 18, "the rest": 4}, "shares_of_the_highest_filled_state_percent": {"Br 4p": 51, "Re 5d": 48, "the rest": 1}, "shares_of_the_lowest_empty_state_percent": {"Re 5d": 81, "Br 4p": 13, "the rest": 6}}, "structure": {"cell": {"a": 10.303}, "sites": [["K", "8c", 0.25, 0.25, 0.25], ["Re", "4a", 0, 0, 0], ["Br", "24e", 0.2439, 0, 0]], "relaxed_in": "r²SCAN+rVV10", "starting_structure": "a measured one from the Crystallography Open Database"}, "ground_state": {"method": "r²SCAN+rVV10", "program": "our DFT code", "energy_above_hull_meV_per_atom": 0, "magnetic_order": "antiferromagnetic"}, "notes_on_the_results": {"notes": ["The highest energy at which K 3p holds most of the states is −13.00 eV, and the next band begins 7.40 eV above that."]}, "run_times": {"this_property": ["Our DFT code, r²SCAN+rVV10 single point with density of states (18 atoms, 48 k-points, 384-point k-mesh for the density of states, spin-polarised): 31 s on 16 vCPUs (AMD EPYC)."]}}